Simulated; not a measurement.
{"formula": "La2AuSn", "space_group": "P2_1/m", "property": "relaxed structure and formation energy", "method": {"name": "r²SCAN", "program": "our DFT code", "known_error": "On alloys and other crystals with few anions or none in our tests, it missed measured formation enthalpies by 0.05 eV per atom and volumes by 1.5% on average. Its competing phases and elements may have used any of our builds. Put on one zero, their energies agreed within 0.13 meV per atom in nine of ten, but about one magnetic run in fifty ended in another state."}, "notes": ["A learned potential took the relaxation's first steps, and DFT finished it. No distortion of lower symmetry was looked for, except any that an order of spins or orbitals brings, so the crystal may be unstable against one.", "The values with spin–orbit coupling rest on a further run, with no atom moved and the spins started along c. All the others leave it out. In our tests on six compounds, our DFT code and VASP differed by 0.01 eV per atom on average in the coupling's effect on the formation energy.", "The hull is built from a list of measured and predicted phases of these elements, in the same method. Most of those were relaxed by a learned potential and then loosely by DFT, which in a few left the potential's cell as it was.", "In our tests the cohesive energies of 22 transition metals missed by 0.4 eV per atom on average, and a compound carries its elements' errors in proportion.", "The states at the Fermi level are averaged over about 0.1 eV.", "A label such as La1 counts that element's sites, in the structure's order.", "The formation energy is relative to double hcp La, fcc Au and grey Sn.", "r²SCAN puts grey tin, the reference for Sn, about 0.1 eV per atom too far below white tin, the metal (against the real difference in Mehl et al., arXiv:2010.07168). So a metal's formation energy can be about 0.1 eV too high for each Sn atom, as our fit to measured intermetallics also finds, with a wide scatter. That changes its energy above the hull only where elemental Sn is a competing phase."], "caution": "Some of these results are doubtful; see the notes after them.", "structure": {"cell": {"a": 6.432, "b": 4.61, "c": 8.777, "beta": 110.72}, "sites": [["La", "2e", 0.2167, 0.25, 0.4398], ["La", "2e", 0.2212, 0.25, 0.9162], ["Au", "2e", 0.6645, 0.25, 0.2953], ["Sn", "2e", 0.6657, 0.25, 0.7921]], "relaxed_in": "r²SCAN", "before_relaxation": {"source": "a calculated one from the Alexandria database", "space_group": "P2_1/m", "cell": {"a": 6.432, "b": 4.642, "c": 8.749, "beta": 111.44}, "sites": [["La", "2e", 0.2154, 0.25, 0.4396], ["La", "2e", 0.2258, 0.25, 0.9154], ["Au", "2e", 0.6576, 0.25, 0.2935], ["Sn", "2e", 0.6751, 0.25, 0.7945]]}}, "values": {"formation_energy_eV_per_atom": -0.879, "energy_above_hull_meV_per_atom": 45, "cohesive_energy_eV_per_atom": 4.52, "band_gap_eV": 0.0, "states_at_fermi_level_per_eV_per_atom": 0.85, "unenhanced_sommerfeld_coefficient_mJ_per_K2_per_mol_of_atoms": 2.0, "density_g_per_cm3": 8.1, "volume_Å3_per_atom": 30.42, "magnetic_order": "ferromagnetic", "kind_of_order_is_decided_in_this_method": false, "net_moment_μB_per_formula_unit": 0.65, "formation_energy_with_spin_orbit_eV_per_atom": -0.893, "band_gap_with_spin_orbit_eV": 0.0, "states_at_fermi_level_with_spin_orbit_per_eV_per_atom": 0.92, "dimensions_of_bonding": 3, "is_polar": false, "nearest_neighbours_Å": {"Au–Sn": 3.04, "La–Au": 3.17}, "neighbours": {"La1": "4 Au (2 at 3.17, 1 at 3.32 and 1 at 3.53 Å), 3 Sn (2 at 3.33 and 1 at 3.40 Å) and 7 La at 4.04 to 4.17 Å", "La2": "3 Au (2 at 3.20 and 1 at 3.53 Å), 4 Sn (2 at 3.33, 1 at 3.35 and 1 at 3.40 Å) and 5 La (2 at 4.07, 2 at 4.10 and 1 at 4.17 Å)", "Au": "2 Sn at 3.04 Å and 7 La at 3.17 to 3.53 Å", "Sn": "2 Au at 3.04 Å and 7 La (4 at 3.33, 1 at 3.35 and 2 at 3.40 Å)"}, "lowest_mixture_of_other_formulas": [{"formula": "La4Sn3", "space_group": "I-43d", "share_of_atoms": 0.438, "formation_energy_eV_per_atom": -0.931, "structure_is_by_analogy": true}, {"formula": "LaAu", "space_group": "Cmcm", "share_of_atoms": 0.375, "formation_energy_eV_per_atom": -0.9, "structure_is_from": "the Materials Project"}, {"formula": "LaAuSn", "space_group": "P6_3mc", "share_of_atoms": 0.188, "formation_energy_eV_per_atom": -0.956, "structure_is_from": "the Materials Project"}], "energy_above_that_mixture_meV_per_atom": 45}, "notes_on_the_results": {"notes": ["Another structure of this formula, one built by analogy with a form of Pm₂AuSn, in space group Fm-3m, lies 48 meV per atom above the crystal.", "The magnetic order is undecided, since the lowest states are too close to rank with confidence. DFT often gives a metal weak moments that the real one lacks, so this one's may not be real."]}, "run_times": {"relaxation_and_ground_state": ["The learned potential PET-MAD, first guess at the structure, which DFT may not use (8 atoms): 15 s on 4 vCPUs (AMD EPYC).", "Our DFT code, r²SCAN single point, 4 runs (8 atoms): from 27 s (150 k-points, light settings) to 38 s (144 k-points, spin-polarised, light settings) on 4 vCPUs (Intel Xeon), summing to 2.2 min.", "Our DFT code, r²SCAN single point, 9 runs: from 9 s (8 atoms, 150 k-points, spin-polarised, light settings) to 42 s (16 atoms, 72 k-points, spin-polarised, light settings) on 16 vCPUs, summing to 2.9 min.", "Our DFT code, r²SCAN relaxation, 2 runs (8 atoms, 168 k-points): 14 s (6 steps) and 42 s (spin-polarised, 7 steps) on 16 vCPUs (AMD EPYC).", "Our DFT code, r²SCAN single point with band energies (8 atoms, 360 k-points, bands at 272 k-points, spin-polarised): 42 s on 16 vCPUs (AMD EPYC).", "Our DFT code, r²SCAN single point with density of states (8 atoms, 96 k-points, 768-point k-mesh for the density of states, spin-polarised): 28 s on 16 vCPUs (AMD EPYC).", "Our DFT code, r²SCAN+SOC single point with density of states (8 atoms, 96 k-points, 768-point k-mesh for the density of states): 84 s on 16 vCPUs (AMD EPYC).", "Together these used 1.9 vCPU-hours."]}}